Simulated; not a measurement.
{"formula": "PdGeSbO6", "space_group": "C2/c", "property": "magnetic ground state among collinear orders", "method": {"name": "r²SCAN", "program": "dft", "known_error": "On insulators without a U in our tests, it told rightly whether a magnet has a net moment or is an antiferromagnet in 124 of 135, missed measured ordered moments by 0.4 μB on average, and gave an order to 9 of 22 that really have none. Its competing phases and elements may have used any of our builds. Put on one zero, their energies agreed within 0.13 meV per atom in nine of ten, but about one magnetic run in fifty ended in another state."}, "notes": ["The moments are spins alone, and a site's is that within a sphere whose radius is about 0.4 of its atom's shortest bond.", "A label such as O2 counts that element's sites, in the structure's order.", "The values with spin–orbit coupling rest on a further run, with no atom moved and the spins started along c. All the others leave it out."], "caution": "Some of these results are doubtful; see the notes after them.", "structure": {"cell": {"a": 5.018, "b": 8.853, "c": 8.819, "beta": 91.29}, "sites": [["Pd", "4a", 0, 0, 0], ["Ge", "4e", 0, 0.3466, 0.25], ["Sb", "4e", 0, 0.6796, 0.25], ["O", "8f", 0.15, 0.4948, 0.8675], ["O", "8f", 0.1734, 0.1969, 0.3642], ["O", "8f", 0.1867, 0.1601, 0.8713]], "relaxed_in": "r²SCAN", "starting_structure": "a calculated one from the Alexandria database"}, "values": {"magnetic_order": "ferromagnetic", "kind_of_order_is_decided_in_this_method": false, "net_moment_μB_per_formula_unit": 1.0, "magnetisation_T": 0.12, "site_moments_μB": {"Pd": 0.63, "O2": 0.09}, "with_spin_orbit": {"sizes_of_spin_moments_μB": {"Pd": 0.62}, "net_spin_moment_μB_per_formula_unit": 1.0}, "without_it_on_the_same_k_points": {"sizes_of_spin_moments_μB": {"Pd": 0.63}, "net_spin_moment_μB_per_formula_unit": 1.0}, "list_of_orders_from_another_structure_or_filling": [{"order": "parallel spins", "energy_meV_per_magnetic_atom": 0}, {"order": "spins opposed in half of the Pd–Pd pairs at 4.39 Å and 2/3 at 5.06 Å", "energy_meV_per_magnetic_atom": 11.3}, {"order": "spins opposed in all of the Pd–Pd pairs at 4.39 Å and 2/3 at 5.06 Å", "energy_meV_per_magnetic_atom": 34}, {"order": "spins opposed in half of the Pd–Pd pairs at 4.39 Å and none at 5.06 Å", "energy_meV_per_magnetic_atom": 35}]}, "ground_state": {"method": "r²SCAN", "program": "dft", "energy_above_hull_meV_per_atom": 78}, "notes_on_the_results": {"notes": ["By their coarse meshes of k-points, the list's energies can be several meV off.", "The runs in the list of orders had another structure, spin state or filling of the orbitals than the ground state, so their energies don't measure the coupling of its spins.", "The crystal's relaxation began in space group P-31c with 18 atoms in the primitive cell, and didn't keep that symmetry.", "The magnetic order is undecided, since the lowest states are too close to rank with confidence. One of them has opposed spins and no net moment, and the values are for another.", "This is the lowest state found from nine collinear starts. The list's distances and energies, per Pd, are from rougher runs with fewer k-points, on the structure to which parallel spins first relaxed. With the two compared states relaxed and with the full k-points, the best other state of short period (spins opposed in all of the pairs at 4.39 Å and 2/3 at 5.06 Å) lies 2.2 meV per Pd higher. An order that turns over less often, as with two layers up and two down, or unevenly, as with one spin in four, lies closer to parallel spins, at +0.9 meV per Pd with the full k-points, but isn't counted as the best other state. The gap depends on the order: in r²SCAN and on the same k-points, another state, with opposed spins and no net moment, has a gap that is 0.30 eV wider. The list leaves out further states, from +35 up.", "Parallel spins gain 83 meV per Pd by a distortion that changes the crystal's symmetry, to which an opposed order led, and the comparison allows for that.", "Without a U, the gap in r²SCAN of a compound with moments on an open d shell can be several times too narrow."]}}